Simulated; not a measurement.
{"formula": "SnO2", "space_group": "Pa-3", "property": "point defect", "of": {"defect": "O vacancy"}, "method": {"name": "DD-RSH-CAM supercell at one k-point, with the atoms held where r²SCAN left them after a search in PBEsol, and corrected for its size", "program": "VASP 6.6.1, with our DFT code for the band gap and the permittivities, and pydefect 0.10.1 for the correction", "known_error": "Seven anion vacancies' levels were 0.2 eV from measured ones on average."}, "notes": ["Charges from +2 to 0 were calculated, in a supercell of 96 atoms whose images lie 10.2 Å apart. There, at one mean-value k-point, away from Γ, VASP relaxed six defect structures with PBEsol, and then, with r²SCAN, the best at each charge that the defect held. A relaxation stops, often at its first step in the second functional, once it is predicted to gain under 4 meV more in the first or 8 meV in the second, and that gain is counted. One that runs out of steps may have up to 50 meV left. The size correction (after Kumagai and Oba) uses a static permittivity of 21.", "The remaining notes are on the crystal's structure and ground state.", "The gap of an oxide of Zn, Cd, In or tetravalent Sn in r²SCAN is often half the real one."], "caution": "Some of these results are doubtful; see the notes after them.", "values": {"host_band_gap_eV": 3.42, "stable_charges": [2, 1, 0], "further_charges_may_be_stable": true, "transition_levels": [{"charges": "+2/+1", "above_valence_band_eV": 3.4, "below_conduction_band_eV": 0.02, "kind": "shallow donor"}, {"charges": "+1/0", "above_valence_band_eV": 3.42, "below_conduction_band_eV": 0.0, "kind": "shallow donor"}]}, "structure": {"cell": {"a": 5.101}, "sites": [["Sn", "4a", 0, 0, 0], ["O", "8c", 0.3397, 0.3397, 0.3397]], "relaxed_in": "r²SCAN", "starting_structure": "a calculated one from the Materials Project"}, "ground_state": {"method": "r²SCAN", "program": "our DFT code", "energy_above_hull_meV_per_atom": 99, "magnetic_order": "none"}, "notes_on_the_results": {"notes": ["VASP then ran DD-RSH-CAM on two of the defect's structures and on the perfect cell, with the atoms held. Those are the states that were stable in r²SCAN or might become so, and the hybrid hasn't tested any other charge. The valence-band top is the perfect cell's highest level, moved by r²SCAN's step from its k-point to the true top, and the gap of 3.4 eV is DD-RSH-CAM's by our DFT code. These values leave out spin–orbit coupling, which hardly changes the ground state's gap. DD-RSH-CAM's share of exact exchange falls from 100% at short range to 21% at long range, which is the inverse of the crystal's electronic permittivity, and is half way between at 0.3 Å.", "As the Fermi level rises through the gap, the defect's charge goes from +2 to +1, then 0. (+2/+1) is shallow: no deeper state of its electron was found, and a hydrogen-like model with a calculated band mass of 0.18 free-electron masses binds it by roughly 0.023 eV. (+1/0) is shallow: no deeper state of its electron was found, and a hydrogen-like model with a calculated band mass of 0.18 free-electron masses binds it by under 0.01 eV. No negative state was found to be stable in the gap.", "Counting from the valence-band top, the study from r²SCAN's energies, in HSE06's gap of 2.6 eV, has (+2/+1) shallow, about 0.023 eV from the conduction-band bottom by a hydrogen-like model; (+1/0) shallow, under 0.01 eV from the conduction-band bottom by a hydrogen-like model.", "At a charge of +2, its 3 nearest Sn (at first 2.08 Å away) move about 0.2 Å outwards.", "No run was made at a negative charge, since the search stops where PBEsol shows no level of the defect's own for more electrons, so such a state isn't ruled out.", "A shallow level's depth isn't the hybrid's own, since the model takes its mass and permittivity from the study in r²SCAN. In our tests on nine oxides of Zn, Cd or main-group metals, DD-RSH-CAM's gap was always wider than the measured one, by 0.7 eV on average. So this gap may be too wide, and levels may lie nearer one edge or both than is given.", "The remaining notes are on the crystal's structure and ground state.", "The crystal lies 99 meV per atom above another structure of this formula, one from the Materials Project in space group P4_2/mnm."]}, "run_times": {"this_property": ["Our DFT code, r²SCAN DFPT permittivity and Born charges with their ground state (12 atoms, 108 k-points, further k-points of its own for the field's response): 16 s on 16 vCPUs (AMD EPYC).", "Our DFT code, RPA@r²SCAN dielectric matrix at one q-point with its ground state (12 atoms, 4 k-points, 1,191 empty bands, 150 eV screening cutoff): 12 s on 16 vCPUs (Intel Xeon).", "Our DFT code, DD-RSH-CAM single point (12 atoms, 5×5×5 k-mesh): 22 s on 16 vCPUs (Intel Xeon).", "Our DFT code, DD-RSH-CAM's screened stand-in single point with band energies (12 atoms, 5×5×5 k-mesh, bands at 1 k-point): 25 s on 16 vCPUs (Intel Xeon).", "Our DFT code, r²SCAN single point (12 atoms, 5×5×5 k-mesh): 7 s on 4 vCPUs (Intel Xeon).", "Our DFT code, HSE06 single point with band energies (12 atoms, 5×5×5 k-mesh, bands at 1 k-point): 22 s on 16 vCPUs (Intel Xeon).", "Our DFT code, r²SCAN single point with band energies (12 atoms, 128 k-points, bands at 4 k-points): 6 s on 4 vCPUs (Intel Xeon).", "Our DFT code, r²SCAN DFPT Γ-point phonons, permittivity and Born charges with their ground state (12 atoms, 108 k-points, further k-points of its own for the field's response): 27 s on 16 vCPUs (AMD EPYC).", "pydefect, finite-size charge corrections, 6 runs: 2 to 3 s each on 4 vCPUs, summing to 14 s.", "Its runs, timed or not, include those on the perfect crystal, and the semilocal search for the defect's structures."]}}